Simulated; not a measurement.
{"film": "amorphous InGaZnO₄ (cooled at 270 K/ps)", "defect": "an oxygen vacancy", "method": "Plane-wave PAW DFT in VASP 6.6.1, with the potentials In_d, Ga_d_GW, Zn, O and H, at 450 eV, in a periodic amorphous cell of about 72 metal atoms, made self-consistent at the one k-point (¼, ¼, ¼). Each run begins with a rough one in PBEsol, which in a charged cell gives a BRMIX warning, as it starts from neutral atoms. Every run is a single point at a structure that r²SCAN relaxed in our DFT code, in a cell that a learned potential had quenched. A defect's structure is a minimum from a search about one site. It needn't be the lowest there, nor its charge the stable one. The cell has one defect for about 100 O, and a uniform background cancels any charge. Its O are matched to the perfect film's by the least movement, which also names any vacant site, and a distance from the defect is from the nearest of that site and its H. r²SCAN and LAK are meta-GGAs, and HSE06 is a screened hybrid. A quadrupole coupling, as NMR sees it, is C_Q = eQV_zz/h, where V_zz is the largest principal value in size of the electric field gradient at the nucleus, with the atoms at rest and no spin. η is that tensor's asymmetry, from 0 to 1, and near 1 the sign of C_Q means little. Q is 2.85783 for ²H, −25.58 for ¹⁷O, 772 for ¹¹⁵In, 107 for ⁷¹Ga and 122 for ⁶⁷Zn, in mb (Pyykkö, Mol. Phys. 116, 1328, 2018), the last good to 8%. The cores are frozen, so their polarisation is left out. The atoms described are any H, any hydroxyl's O, the nearest metal to any H on metal and, where electrons are trapped, the nearby metal or pair of metals whose spheres gain most s electrons in r²SCAN. Beside an H, those must also match the metals that hold the electrons in our DFT code. If that leaves no O or no metal, the most changed one is added, which is that within 4 Å whose 1s level the defect moves most, up or down. In, Ga and Zn count as bonded to O within 2.65, 2.35 and 2.5 Å, and to H within 2.45, 2.2 and 2.25, and H to O within 1.3.", "film's_making": "The film is modelled by 8 cubic, periodic and stoichiometric cells of 168 atoms, with no surface and no hydrogen of their own. A learned potential cooled each from a melt, at 270 K/ps from 1,900 to 700 K, at no pressure. r²SCAN relaxed the cells to zero pressure, though a cube keeps a shear stress of about 1 GPa, and aged them: it put a vacancy (neutral, and +2) or a proton at each O, or a hydride beside each metal atom, relaxed, undid that and relaxed again, and kept any form that was over 0.04 eV lower with no O–O or metal–metal bond. A wider search can still find lower ones. A sputtered or ALD film isn't made so, and its structure may differ.", "known_errors": "Against PySCF's r²SCAN with all electrons in 11 small molecules, the gradients at In, Ga and Zn were on average 10 to 12% too small with the usual potentials, and 2 to 4% with semicore ones, which free the next s and p shells. With either they were about 4% too small at O, and 3% too large at H. In four cells of amorphous InGaZnO₄, semicore potentials raised In's by 10%, Ga's by 9% and Zn's by 4%. No value here is corrected for that. In five defects' cells with the usual potentials, a cutoff of 600 eV or four k-points moved an element's in r²SCAN by under 1% on average. No larger cell was tried, and no second code has repeated a film.", "lab_check": "Against seven measured couplings of Zn, Ga and O in crystalline oxides and hydroxides, r²SCAN's median miss was 20%, which misses our bar of 15%, LAK's 20% and HSE06's 18%. r²SCAN's were 20 to 26% too small at three Ga, 43% at the one Zn, and up to 17% too large at three O. With semicore potentials, which we tried afterwards, its median miss was 18%. We found none at In or H, or in a film.", "series": "Quadrupole couplings: oxygen vacancies in amorphous InGaZnO₄ (cooled at 270 K/ps)", "cell": {"name": "cell 5, site 112", "atoms_with_no_defect": "In24 Ga24 Zn24 O96", "side_Å": 12.91, "film's_density_g/cm³": 5.75}, "charge": "+2", "metals_about_the_vacant_site_in_the_perfect_film": "In2Ga", "atoms_within_4_Å_of_the_defect_or_described_below,_by_their_numbers_in_this_cell,_xyz_in_Å": "the vacant site: 0.00 0.00 0.00; Ga 39: 0.17 1.47 -1.51; O 78: 0.75 2.13 0.17; O 109: -0.67 -0.06 -2.19; In 13: 0.34 1.23 2.09; In 4: -1.73 -1.74 -1.38; O 156: -1.51 2.34 -1.32; O 117: 2.03 -2.27 -0.62; O 84: -3.15 -0.29 -0.51; O 79: 1.67 1.46 -2.51; O 163: -1.50 -3.00 0.21; O 115: 1.13 -0.24 3.17; Ga 34: 2.53 -2.07 1.11; O 147: -1.34 2.30 2.31; O 74: 3.38 -0.46 1.27; O 97: 1.26 -2.78 2.25; In 19: -1.52 3.47 0.49; O 149: -0.20 -2.90 -2.60; Ga 38: 2.45 2.97 0.68; O 81: 2.18 2.27 2.40", "about_this_form": ["The perfect film here is a lower form of the cell, to which the search for this defect led.", "The film doesn't go back once this defect is undone, so its changes include a lasting rearrangement."], "nuclei": [{"nucleus": "¹⁷O of atom 78", "is": "the most changed O within 4 Å", "neighbours_(and_how_many_O_each_metal_has)": "Ga at 1.89 Å (4 O), Ga at 1.97 Å (4 O), In at 2.16 Å (4 O)", "from_the_defect_Å": 2.27, "in_the_perfect_film": "Ga at 1.88 Å (4 O), Ga at 2.04 Å (5 O), In at 2.22 Å (6 O), In at 2.49 Å (5 O)", "moved_from_there_Å": 0.64, "in_the_perfect_film_in_r²SCAN": {"C_Q_MHz": -2.84, "η": 0.97}, "C_Q_MHz": {"r²SCAN": 3.52, "LAK": 3.28, "HSE06": 3.68}, "η": {"r²SCAN": 0.55, "LAK": 0.62, "HSE06": 0.5}}, {"nucleus": "⁷¹Ga of atom 39", "is": "the most changed metal within 4 Å", "neighbours": "O at 1.81, 1.87, 1.89 and 1.90 Å; nearest metal Ga at 2.97 Å", "from_the_defect_Å": 2.11, "in_the_perfect_film": "O at 1.86, 1.89, 1.94, 2.00 and 2.04 Å; nearest metal In at 3.11 Å", "moved_from_there_Å": 0.22, "in_the_perfect_film_in_r²SCAN": {"C_Q_MHz": -13.7, "η": 0.76}, "C_Q_MHz": {"r²SCAN": 36.6, "LAK": 36.5, "HSE06": 37.7}, "η": {"r²SCAN": 0.38, "LAK": 0.38, "HSE06": 0.39}}], "other_atoms_within_4_Å": {"columns": "the atom (and its neighbours), its distance from the defect in Å, C_Q in MHz in the perfect film in r²SCAN, the same here in r²SCAN, LAK and HSE06, and η here in r²SCAN", "rows": ["O 109 (InGa2) 2.29 -2.50 6.06 5.79 6.22 0.11", "In 13 (4 O, was 5 O) 2.45 320 436 427 463 0.93", "In 4 (5 O, was 6 O) 2.82 184 -179 -177 -190 0.80", "O 156 (In2Ga, was In3Ga) 3.08 2.83 3.55 3.36 3.69 0.58", "O 117 (InGaZn) 3.11 4.96 4.37 3.99 4.58 0.26", "O 84 (In2Zn) 3.21 5.95 5.53 5.02 5.86 0.94", "O 79 (GaZn2) 3.35 5.26 -5.23 -4.87 -5.45 1.00", "O 163 (In2Zn) 3.36 5.27 5.76 5.29 6.05 0.63", "O 115 (In2Ga, was In2GaZn) 3.37 3.63 -4.93 -4.68 -5.12 0.97", "Ga 34 (4 O) 3.45 23.8 19.9 20.0 20.7 0.04", "O 147 (In3Zn) 3.52 -2.07 -3.02 -2.70 -3.19 0.80", "O 74 (In2Ga) 3.64 5.04 5.00 4.55 5.29 0.41", "O 97 (InGa2Zn) 3.79 -2.18 -2.49 -2.31 -2.60 0.54", "In 19 (5 O, was 6 O) 3.82 -146 292 289 307 0.53", "O 149 (In2GaZn) 3.90 -4.57 -3.82 -3.74 -3.85 0.17", "Ga 38 (4 O) 3.91 13.9 22.2 22.3 23.1 0.66", "O 81 (In2GaZn) 3.96 2.08 1.05 0.96 1.19 0.81"]}, "run_times": ["r²SCAN ground state, with core levels and field gradients, in VASP, 2 runs (167 to 168 atoms): 734 to 1,061 s each on 16 vCPUs (AMD EPYC).", "LAK ground state, with core levels and field gradients, in VASP (167 atoms): 1,335 s on 16 vCPUs (AMD EPYC).", "HSE06 ground state, with core levels and field gradients, in VASP (167 atoms): 5,434 s on 16 vCPUs (Intel Xeon)."]}